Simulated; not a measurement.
{"formula": "Hf2Ir5GaB2", "space_group": "P4/mbm", "property": "relaxed structure and formation energy", "method": {"name": "r²SCAN", "program": "our DFT code", "known_error": "On alloys and other crystals with few anions or none in our tests, it missed measured formation enthalpies by 0.05 eV per atom and volumes by 1.5% on average. Its competing phases and elements may have used any of our builds. Put on one zero, their energies agreed within 0.13 meV per atom in nine of ten, but about one magnetic run in fifty ended in another state."}, "notes": ["A learned potential took the relaxation's first steps, and DFT finished it. No distortion of lower symmetry was looked for, except any that an order of spins or orbitals brings, so the crystal may be unstable against one.", "The values with spin–orbit coupling rest on a further run, with no atom moved. All the others leave it out. In our tests on six compounds, our DFT code and VASP differed by 0.01 eV per atom on average in the coupling's effect on the formation energy.", "The hull is built from a list of measured and predicted phases of these elements, in the same method. Most of those were relaxed by a learned potential and then loosely by DFT, which in a few left the potential's cell as it was.", "In our tests the cohesive energies of 22 transition metals missed by 0.4 eV per atom on average, and a compound carries its elements' errors in proportion.", "The states at the Fermi level are averaged over about 0.1 eV.", "A label such as Ir1 counts that element's sites, in the structure's order.", "Our list of phases has no other structure of this formula, so none was compared."], "structure": {"cell": {"a": 9.146, "c": 3.258}, "sites": [["Hf", "4g", 0.1763, 0.6763, 0], ["Ir", "2c", 0, 0.5, 0.5], ["Ir", "8j", 0.0711, 0.2157, 0.5], ["Ga", "2a", 0, 0, 0], ["B", "4g", 0.377, 0.877, 0]], "relaxed_in": "r²SCAN", "before_relaxation": {"source": "a calculated one from the Alexandria database", "space_group": "P4/mbm", "cell": {"a": 9.219, "c": 3.266}, "sites": [["Hf", "4g", 0.1759, 0.6759, 0], ["Ir", "2c", 0, 0.5, 0.5], ["Ir", "8j", 0.0709, 0.2156, 0.5], ["Ga", "2a", 0, 0, 0], ["B", "4g", 0.3771, 0.8771, 0]]}}, "values": {"formation_energy_eV_per_atom": -0.831, "energy_above_hull_meV_per_atom": 32, "cohesive_energy_eV_per_atom": 7.19, "band_gap_eV": 0.0, "states_at_fermi_level_per_eV_per_atom": 0.29, "unenhanced_sommerfeld_coefficient_mJ_per_K2_per_mol_of_atoms": 0.69, "density_g_per_cm3": 17.17, "volume_Å3_per_atom": 13.63, "magnetic_order": "none", "formation_energy_with_spin_orbit_eV_per_atom": -0.814, "band_gap_with_spin_orbit_eV": 0.0, "states_at_fermi_level_with_spin_orbit_per_eV_per_atom": 0.31, "dimensions_of_bonding": 3, "is_polar": false, "nearest_neighbours_Å": {"Ir–B": 2.25, "Hf–B": 2.6, "Ir–Ga": 2.64}, "neighbours": {"Hf": "3 B (1 at 2.60 and 2 at 2.78 Å), 10 Ir (2 at 2.80, 4 at 2.85 and 4 at 2.96 Å) and 2 Hf at 3.26 Å", "Ir1": "4 B at 2.28 Å, 4 Ir at 2.68 Å and 4 Hf at 2.80 Å", "Ir2": "2 B at 2.25 Å (93° apart), 2 Ga at 2.64 Å, 4 Ir (1 at 2.68, 1 at 2.76 and 2 at 2.94 Å) and 4 Hf (2 at 2.85 and 2 at 2.96 Å)", "Ga": "8 Ir at 2.64 Å [cube]", "B": "6 Ir (4 at 2.25 and 2 at 2.28 Å) and 3 Hf (1 at 2.60 and 2 at 2.78 Å)"}, "shortest_distances_of_other_pairs_Å": {"Ga–Ga": 3.26, "Hf–Ga": 3.37}, "lowest_mixture_of_other_formulas": [{"formula": "Hf2Ir6B", "space_group": "Fm-3m", "share_of_atoms": 0.662, "formation_energy_eV_per_atom": -0.918, "structure_is_by_analogy": true}, {"formula": "Ir4Ga8B", "space_group": "I4_1/acd", "share_of_atoms": 0.163, "formation_energy_eV_per_atom": -0.5, "structure_is_from": "the Materials Project"}, {"formula": "HfB2", "space_group": "P6/mmm", "share_of_atoms": 0.158, "formation_energy_eV_per_atom": -1.07, "structure_is_from": "the Materials Project"}, {"formula": "IrB", "space_group": "Cmcm", "share_of_atoms": 0.017, "formation_energy_eV_per_atom": -0.26, "structure_is_by_analogy": true}], "energy_above_that_mixture_meV_per_atom": 32}, "notes_on_the_results": {"notes": ["The formation energy is relative to hcp Hf, fcc Ir, α-Ga and α-rhombohedral B.", "No lower state came from starting with parallel spins.", "Its electrons could fill whole bands, but these overlap the next by at least 1.68 eV."]}, "run_times": {"relaxation_and_ground_state": ["The learned potential PET-MAD, first guess at the structure, which DFT may not use (20 atoms): 7 s on 4 vCPUs (AMD EPYC).", "Our DFT code, r²SCAN single point, 4 runs (20 atoms): from 16 s to 50 s (both of those: 112 k-points, spin-polarised, light settings) on 4 vCPUs, summing to 1.8 min.", "Our DFT code, r²SCAN single point (20 atoms, 324 k-points): 11 s on 16 vCPUs (Intel Xeon).", "Our DFT code, r²SCAN relaxation (20 atoms, 144 k-points, 5 steps): 9 s on 16 vCPUs (AMD EPYC).", "Our DFT code, r²SCAN single point with band energies (20 atoms, 162 k-points, bands at 108 k-points): 20 s on 16 vCPUs (Intel Xeon).", "Our DFT code, r²SCAN single point with density of states (20 atoms, 108 k-points, 864-point k-mesh for the density of states): 31 s on 16 vCPUs (Intel Xeon).", "Our DFT code, r²SCAN+SOC single point with density of states (20 atoms, 108 k-points, 864-point k-mesh for the density of states): 2.2 min on 16 vCPUs (Intel Xeon).", "Together these used 62 vCPU-minutes."]}}